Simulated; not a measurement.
{"material": "amorphous Ge₃₉Sb₁₂Se₂₇S₂₂", "nominal_atomic_percent": {"Ge": 39.0, "S": 22.0, "Sb": 12.0, "Se": 27.0}, "how_its_cells_were_made": "A learned potential (a NEP) cooled 6 melts of about 100 atoms (starting temperature 1200 K) at 0.7 K/ps, under 0.3 GPa, and another, PET-MAD, annealed them. VASP, in r²SCAN+rVV10 without spin, then relaxed each glass's atoms and volume at 0 K. The melts were cooled under a load, which was chosen to bring six trial glasses near their measured densities. So fast a quench leaves more disorder than a real glass has, and the composition may really crystallise or unmix.", "cell": "Number 1 of 6. One cell's values scatter about the glass's.", "atoms_in_the_cell": {"Ge": 39, "S": 22, "Sb": 12, "Se": 27}, "structure": {"method": "A learned potential's quench, last relaxed in r²SCAN+rVV10 by our DFT code.", "cubic_cell_side_angstrom": 13.894, "positions_angstrom": {"Ge": [[3.68, 1.56, 8.0], [7.3, 11.59, 4.65], [13.65, 12.37, 8.12], [6.53, 4.13, 1.25], [4.23, 7.34, 6.54], [11.23, 12.94, 12.69], [10.32, 4.46, 3.79], [8.77, 2.55, 9.59], [7.13, 5.14, 4.61], [7.53, 8.26, 3.51], [11.32, 11.11, 0.59], [7.19, 6.66, 1.41], [11.29, 4.01, 12.14], [4.92, 5.24, 7.65], [2.54, 4.22, 11.05], [10.43, 5.37, 1.46], [12.94, 11.52, 3.78], [4.9, 2.63, 4.44], [9.99, 4.45, 8.37], [0.35, 9.59, 6.7], [2.32, 1.32, 5.96], [6.32, 8.96, 11.84], [3.72, 2.55, 0.58], [13.11, 5.5, 13.06], [6.19, 2.0, 8.86], [13.86, 9.66, 12.23], [3.49, 1.84, 11.18], [1.22, 10.09, 0.42], [13.2, 8.81, 8.88], [10.35, 6.43, 5.3], [13.03, 1.37, 3.85], [0.51, 7.29, 11.93], [1.49, 12.1, 4.71], [8.47, 2.59, 13.72], [13.42, 5.14, 8.99], [12.32, 2.0, 11.06], [8.79, 13.85, 6.08], [3.64, 10.57, 0.42], [0.92, 8.7, 4.33]], "S": [[2.6, 0.43, 9.64], [11.7, 9.67, 12.65], [2.7, 3.24, 4.87], [7.21, 10.45, 2.74], [2.54, 10.28, 3.84], [2.51, 7.16, 12.93], [12.48, 6.91, 5.79], [12.42, 3.56, 3.53], [7.08, 13.74, 4.4], [10.68, 3.27, 0.49], [5.66, 7.76, 0.16], [5.46, 10.69, 5.81], [1.75, 11.49, 6.98], [4.17, 12.38, 1.6], [0.87, 6.89, 9.68], [5.45, 1.52, 1.63], [11.39, 5.55, 9.88], [12.38, 10.98, 6.76], [6.18, 3.85, 6.36], [2.86, 0.92, 13.16], [9.27, 0.39, 13.02], [5.73, 1.5, 11.07]], "Sb": [[10.94, 0.89, 9.11], [5.61, 13.49, 13.86], [5.32, 11.58, 8.25], [10.64, 12.17, 10.2], [7.89, 12.33, 11.01], [13.54, 4.74, 6.31], [4.29, 8.6, 2.08], [1.64, 3.61, 1.94], [6.65, 8.47, 6.11], [4.45, 7.31, 10.5], [1.66, 7.58, 1.41], [8.3, 12.79, 1.02]], "Se": [[3.75, 8.83, 8.39], [8.44, 3.07, 3.88], [8.4, 10.81, 13.19], [0.79, 1.16, 2.19], [8.89, 4.01, 11.62], [0.73, 3.66, 13.33], [13.85, 1.06, 6.12], [11.36, 3.38, 6.75], [9.19, 11.36, 5.95], [11.47, 13.54, 3.61], [0.35, 3.05, 9.89], [4.78, 4.34, 13.36], [0.73, 10.47, 10.09], [13.77, 11.87, 1.28], [2.99, 4.0, 8.37], [8.96, 6.31, 7.24], [9.93, 8.33, 3.96], [9.2, 6.91, 0.13], [3.39, 13.56, 4.67], [4.6, 10.78, 12.13], [6.32, 5.81, 9.47], [13.12, 0.5, 12.68], [12.6, 6.32, 1.33], [7.16, 10.21, 9.49], [7.13, 13.6, 8.15], [2.34, 6.82, 5.21], [5.06, 4.81, 3.18]]}}, "density": {"method": "The volume that VASP's r²SCAN+rVV10 gave after the learned potential's quench.", "known_error": "It was about 4% under the measured density in 32 chalcogenide glasses and films.", "g_per_cm3": 4.42}, "thermal_conductivity": {"method": "Calculated by the harmonic theory of Allen and Feldman, in r²SCAN+rVV10 without spin, by our plane-wave PAW DFT code. That relaxed the cell's atoms again at its volume, to 0.003 eV/Å, and found its force constants by perturbation theory, at 300 eV and Γ. They were interpolated to 4×4×4 wavevectors, with the long-ranged forces of the Born charges. A mode's diffusivity sums its couplings to the others by the heat flux, and we gave that sum's delta function a Gaussian's standard deviation of 0.47 meV, which is four spacings of the lower half of the modes. The modes have Bose–Einstein statistics, and the structure is frozen at every temperature. Anharmonicity, the long free paths of sound waves, any electrons' heat and a film's interfaces are left out.", "known_error": "It usually reads low, and it failed its check on changes. For about 35 chalcogenide glasses and films at room temperature, it gave a median of about 0.75 of the measured value, and 0.6 to 1.15 for eight in ten. Most bulk selenides read about 0.7, as did Ge₂Sb₂Te₅, the best-measured film, while one laboratory's films and two Te-rich glasses mostly read high. It followed the changes among bulk Ge–Ga–Se glasses, but among like tellurides it did worse than assuming none. Other temperatures are unchecked, and many such glasses soften or crystallise below 600 K.", "at_300_k_w_per_m_k": 0.192, "along_x_y_and_z_at_300_k_w_per_m_k": [0.19, 0.176, 0.209], "by_temperature_w_per_m_k": {"100 K": 0.166, "150 K": 0.18, "200 K": 0.186, "250 K": 0.19, "300 K": 0.192, "400 K": 0.194, "500 K": 0.194, "600 K": 0.195}}, "dielectric_response": {"method": "Perturbation theory in r²SCAN+rVV10 by our DFT code, on one shifted k-point, with the ions' part from the harmonic modes at Γ. One soft mode can dominate that part in a cell.", "known_error": "These weren't checked against measurements, and defect levels in a quenched cell's gap can inflate them. In 99 chalcogenide cells the electronic constant was a median 6% above that of a method in VASP, and the static one 9%. In this cell, the program warned that the k-points may be too few for this response.", "electronic_dielectric_constant": 10.9, "static_dielectric_constant": 23.5, "mean_born_charges_e": {"Ge": 2.05, "S": -2.27, "Sb": 1.68, "Se": -1.86}}, "run_times": ["r²SCAN+rVV10 relaxation, perturbation theory with a field and Allen–Feldman sums in our DFT code (100 atoms): 916 s on 16 vCPUs (AMD EPYC)."]}